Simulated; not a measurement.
{"material": "amorphous Si₀.₉Lu₀.₁O₁.₉₅ on GaN", "family": "amorphous insulators on GaN and silicon carbide", "design": {"channel": "GaN", "host": "Si", "guest": "Lu", "share": 0.1, "nitrogen": 0}, "what": "one cell of amorphous Si₀.₉Lu₀.₁O₁.₉₅", "formula": "Lu4O76Si35", "method": "Quenched from the melt with the learned potential PET-MAD, which also gave the vibrations, and relaxed with its cell in r²SCAN (our DFT code). The gap with vibrations is from one snapshot, so its difference from the gap at rest is noisy. A gap is at Γ. It passes over one filled level for every 20 anions, and up to as many empty ones that are spread over fewer than ten atoms. The optical permittivity is from r²SCAN in VASP.", "check_against_measurements": {"summary": "Barriers for holes were compared with 18 photoemission values from three groups, mostly of simple oxides on GaN. A change of insulator within one group's values was 0.63 eV off, against 1.03 eV for predicting no change, but among the metal oxides alone it was hardly better than predicting no change. Barriers for electrons failed the same check (1.6 eV off, no better than no change), and oxynitrides, the interface's own dipole and the other properties are unchecked.", "properties": {"barrier for holes": {"bar": "missed, with an error in a change of 0.63 eV, where 0.5 was allowed and predicting no change gives 1.03", "least_change_taken_as_resolved": "0.65 eV"}}, "failed": {"barrier for electrons": "an error in a change of 1.63 eV, against a bar of 0.50 and 1.60 for predicting no change"}}, "known_limit": "Against 12 measured cases on GaN and SiC, ten of this method's conduction edges were within about 0.8 eV, as often high as low. MgO's was about 3 eV too low, and that of an oxide of Al and Ti 1.5 eV too high. So a change in the barrier for electrons between insulators was no better than predicting none.", "caveats": ["By our own rule, a cell is partly crystallised if its cations' strongest Bragg peak is over half a perfect crystal's. Glassy ones have 0.15 to 0.4 of it, and some lie between.", "The hybrid's gaps of these glasses can miss those of real films by about 2 eV either way. Silica's is 9.9 eV against a measured 8.9 (Afanas'ev and Stesmans, 2000), and MgO's barriers on GaN are 2.3 eV for holes and 0.1 for electrons, against a measured 1.2 and 2.8 (Supardan and colleagues, 2019)."], "quench_ps": 13.8, "partly_crystallised": false, "density_g_cm3": 2.757, "optical_permittivity_zz": 2.188, "gap_ev": {"r2scan": 5.395, "hse06": 6.53, "dielectric_dependent_pbe0": 9.41, "dielectric_dependent_pbe0_with_vibrations": 9.187}, "cations": {"Lu": {"anions_around": 6.25, "median_bond_angstrom": 2.245}, "Si": {"anions_around": 4.029, "median_bond_angstrom": 1.62}}, "largest_force_left_ev_angstrom": 0.049, "structure_from_learned_potential": {"lattice_angstrom": [[11.914, 0.0, 0.0], [0.0, 11.914, 0.0], [0.0, 0.0, 11.914]], "sites_fractional": [["O", 0.0739, 0.0801, 0.0148], ["O", 0.8333, 0.8474, 0.8252], ["O", 0.9266, 0.3882, 0.6649], ["O", 0.4409, 0.4156, 0.6382], ["Si", 0.155, 0.9701, 0.8052], ["Si", 0.7206, 0.8736, 0.758], ["Si", 0.9508, 0.2561, 0.693], ["Si", 0.4429, 0.3057, 0.3316], ["O", 0.0697, 0.517, 0.1739], ["O", 0.8549, 0.7114, 0.9733], ["O", 0.9807, 0.8875, 0.9963], ["Si", 0.3056, 0.1525, 0.1567], ["O", 0.4431, 0.953, 0.7442], ["O", 0.6206, 0.7624, 0.2617], ["Si", 0.8492, 0.8577, 0.9621], ["Si", 0.4455, 0.9475, 0.1015], ["Si", 0.4813, 0.5162, 0.7251], ["O", 0.2793, 0.7508, 0.7148], ["O", 0.4624, 0.0245, 0.4969], ["Si", 0.2965, 0.184, 0.8915], ["O", 0.177, 0.1876, 0.4372], ["Si", 0.5653, 0.1059, 0.4539], ["O", 0.3117, 0.1909, 0.0288], ["Si", 0.5481, 0.4885, 0.9829], ["O", 0.9027, 0.3745, 0.1598], ["O", 0.6424, 0.5702, 0.0309], ["Si", 0.1562, 0.5946, 0.5168], ["O", 0.6301, 0.1385, 0.9648], ["O", 0.2729, 0.6778, 0.9297], ["O", 0.3711, 0.3583, 0.4343], ["O", 0.7525, 0.8615, 0.0617], ["O", 0.5517, 0.0071, 0.1522], ["O", 0.4367, 0.8178, 0.1443], ["Si", 0.7582, 0.0933, 0.611], ["O", 0.0841, 0.4492, 0.8071], ["O", 0.6983, 0.7715, 0.6709], ["O", 0.7025, 0.2393, 0.1468], ["O", 0.2728, 0.1295, 0.6216], ["O", 0.791, 0.2992, 0.9789], ["Si", 0.7674, 0.9832, 0.3896], ["Si", 0.1215, 0.223, 0.3208], ["Si", 0.3317, 0.4149, 0.553], ["O", 0.0206, 0.9805, 0.2338], ["Si", 0.1654, 0.7523, 0.9655], ["O", 0.7783, 0.8498, 0.3955], ["O", 0.6676, 0.6758, 0.4693], ["O", 0.2454, 0.0658, 0.8411], ["O", 0.4575, 0.7541, 0.8436], ["Si", 0.6093, 0.712, 0.5883], ["O", 0.4395, 0.9413, 0.9665], ["Si", 0.9958, 0.4447, 0.0872], ["Si", 0.659, 0.2593, 0.0082], ["O", 0.2264, 0.341, 0.5947], ["O", 0.0624, 0.6838, 0.9097], ["O", 0.7996, 0.6578, 0.2772], ["O", 0.5682, 0.3555, 0.0039], ["O", 0.1563, 0.7298, 0.536], ["O", 0.6244, 0.8877, 0.8528], ["Si", 0.3421, 0.6888, 0.8158], ["Lu", 0.1409, 0.9503, 0.1153], ["O", 0.2815, 0.5411, 0.5374], ["Si", 0.7219, 0.7307, 0.3564], ["O", 0.0536, 0.2073, 0.6185], ["Si", 0.9423, 0.6255, 0.9108], ["O", 0.4482, 0.6314, 0.2572], ["O", 0.0259, 0.0141, 0.8144], ["O", 0.0628, 0.5484, 0.6051], ["O", 0.5554, 0.6027, 0.6482], ["Si", 0.4121, 0.5142, 0.1966], ["O", 0.8959, 0.1531, 0.1267], ["O", 0.2068, 0.2807, 0.862], ["O", 0.9299, 0.5239, 0.0006], ["Si", 0.1825, 0.2124, 0.5718], ["Si", 0.488, 0.8872, 0.8511], ["O", 0.6302, 0.1403, 0.5723], ["O", 0.5178, 0.8091, 0.5595], ["Lu", 0.429, 0.1109, 0.6863], ["O", 0.1641, 0.7789, 0.0955], ["O", 0.543, 0.4909, 0.8439], ["O", 0.1287, 0.563, 0.3861], ["O", 0.1818, 0.157, 0.2149], ["Si", 0.9977, 0.4953, 0.7117], ["Si", 0.2225, 0.8194, 0.6153], ["Si", 0.4824, 0.7619, 0.2581], ["Lu", 0.7112, 0.0404, 0.0884], ["Si", 0.0855, 0.3329, 0.8788], ["Si", 0.1547, 0.4869, 0.2759], ["O", 0.9908, 0.1844, 0.3191], ["O", 0.8194, 0.0468, 0.4976], ["O", 0.918, 0.5836, 0.7822], ["O", 0.2808, 0.4977, 0.2271], ["Si", 0.9416, 0.0859, 0.2394], ["O", 0.1812, 0.8747, 0.9008], ["O", 0.1555, 0.9183, 0.679], ["Si", 0.8323, 0.2727, 0.1075], ["O", 0.1327, 0.3561, 0.3055], ["O", 0.3822, 0.2224, 0.2423], ["O", 0.3633, 0.5662, 0.766], ["O", 0.7298, 0.9906, 0.691], ["O", 0.4355, 0.5133, 0.062], ["Lu", 0.7373, 0.6858, 0.1134], ["O", 0.3271, 0.0134, 0.148], ["O", 0.4381, 0.8389, 0.3604], ["O", 0.8426, 0.0202, 0.9503], ["O", 0.4116, 0.2048, 0.828], ["Si", 0.4341, 0.8865, 0.4871], ["O", 0.9874, 0.2528, 0.8254], ["O", 0.8353, 0.1875, 0.6681], ["Si", 0.9792, 0.0206, 0.9426], ["O", 0.8169, 0.0367, 0.2748], ["O", 0.3092, 0.8804, 0.532], ["O", 0.5331, 0.2213, 0.3923], ["O", 0.0664, 0.356, 0.012], ["O", 0.6375, 0.0204, 0.3805], ["O", 0.4839, 0.4127, 0.258]]}, "structure_after_r2scan": {"lattice_angstrom": [[12.673, -0.363, 0.12], [-0.363, 11.894, -0.237], [0.12, -0.237, 11.598]], "sites_fractional": [["O", 0.068, 0.0914, 0.0099], ["O", 0.8168, 0.846, 0.8139], ["O", 0.9446, 0.3779, 0.6642], ["O", 0.4243, 0.4088, 0.6496], ["Si", 0.1571, 0.9671, 0.8031], ["Si", 0.7105, 0.8784, 0.7546], ["Si", 0.9548, 0.2467, 0.6944], ["Si", 0.4376, 0.3033, 0.345], ["O", 0.0839, 0.516, 0.1822], ["O", 0.8649, 0.7137, 0.9612], ["O", 0.9789, 0.8921, 0.9768], ["Si", 0.3102, 0.1378, 0.1651], ["O", 0.4506, 0.9578, 0.7422], ["O", 0.6154, 0.7599, 0.2491], ["Si", 0.853, 0.8602, 0.9483], ["Si", 0.4521, 0.9468, 0.103], ["Si", 0.4704, 0.5152, 0.7318], ["O", 0.293, 0.7464, 0.7134], ["O", 0.4749, 0.0298, 0.5102], ["Si", 0.2874, 0.1896, 0.8992], ["O", 0.1657, 0.1911, 0.4318], ["Si", 0.5702, 0.1193, 0.4628], ["O", 0.3059, 0.181, 0.0369], ["Si", 0.5521, 0.4847, 0.9829], ["O", 0.9026, 0.3857, 0.173], ["O", 0.6391, 0.5785, 0.0252], ["Si", 0.171, 0.5811, 0.5233], ["O", 0.6486, 0.1467, 0.9506], ["O", 0.2745, 0.6994, 0.9357], ["O", 0.3582, 0.3465, 0.4447], ["O", 0.7611, 0.8633, 0.0505], ["O", 0.562, 0.0038, 0.1427], ["O", 0.4418, 0.8152, 0.1394], ["Si", 0.7569, 0.099, 0.609], ["O", 0.0917, 0.4406, 0.8137], ["O", 0.6782, 0.7701, 0.6718], ["O", 0.7099, 0.2456, 0.1455], ["O", 0.2489, 0.1173, 0.6095], ["O", 0.7994, 0.317, 0.9805], ["Si", 0.7521, 0.9969, 0.3799], ["Si", 0.1212, 0.2092, 0.3086], ["Si", 0.3219, 0.4055, 0.5665], ["O", 0.9876, 0.9769, 0.21], ["Si", 0.1675, 0.7601, 0.9703], ["O", 0.7488, 0.8636, 0.3924], ["O", 0.646, 0.6783, 0.4618], ["O", 0.2499, 0.0665, 0.8317], ["O", 0.4605, 0.7612, 0.8426], ["Si", 0.5917, 0.7109, 0.5866], ["O", 0.4395, 0.9487, 0.9653], ["Si", 0.9972, 0.4525, 0.1], ["Si", 0.6742, 0.2682, 0.005], ["O", 0.2176, 0.3321, 0.6083], ["O", 0.0718, 0.6849, 0.9106], ["O", 0.7855, 0.6689, 0.2762], ["O", 0.5875, 0.3582, 0.0017], ["O", 0.1804, 0.7178, 0.5287], ["O", 0.6217, 0.9029, 0.855], ["Si", 0.3474, 0.6951, 0.8216], ["Lu", 0.1212, 0.9601, 0.1117], ["O", 0.2847, 0.5323, 0.5521], ["Si", 0.7038, 0.7373, 0.3514], ["O", 0.0474, 0.1929, 0.6163], ["Si", 0.9546, 0.6279, 0.9181], ["O", 0.4443, 0.6323, 0.2614], ["O", 0.0391, 0.0125, 0.8021], ["O", 0.0791, 0.546, 0.6159], ["O", 0.5361, 0.6006, 0.645], ["Si", 0.4148, 0.5079, 0.2033], ["O", 0.8907, 0.1648, 0.1186], ["O", 0.196, 0.2747, 0.8827], ["O", 0.9417, 0.5407, 0.0226], ["Si", 0.1696, 0.2046, 0.5706], ["Si", 0.4924, 0.8961, 0.8489], ["O", 0.646, 0.1558, 0.5725], ["O", 0.5102, 0.8076, 0.5644], ["Lu", 0.3889, 0.1021, 0.6917], ["O", 0.1544, 0.7901, 0.1033], ["O", 0.5363, 0.4861, 0.843], ["O", 0.1451, 0.5327, 0.3939], ["O", 0.1874, 0.1242, 0.218], ["Si", 0.013, 0.4859, 0.7188], ["Si", 0.2397, 0.8109, 0.6141], ["Si", 0.4857, 0.7624, 0.2528], ["Lu", 0.7113, 0.0404, 0.0697], ["Si", 0.0833, 0.3269, 0.8873], ["Si", 0.1683, 0.4713, 0.2701], ["O", 0.9955, 0.1776, 0.3067], ["O", 0.8126, 0.0592, 0.4876], ["O", 0.9349, 0.569, 0.7908], ["O", 0.2881, 0.4894, 0.2224], ["Si", 0.9274, 0.0884, 0.2245], ["O", 0.1764, 0.8854, 0.9101], ["O", 0.1673, 0.9006, 0.6801], ["Si", 0.8343, 0.2834, 0.1097], ["O", 0.1451, 0.3363, 0.2727], ["O", 0.3778, 0.2173, 0.2529], ["O", 0.3651, 0.5665, 0.7865], ["O", 0.7248, 0.9898, 0.68], ["O", 0.4463, 0.4979, 0.0669], ["Lu", 0.7444, 0.6896, 0.1039], ["O", 0.3455, 0.0085, 0.1571], ["O", 0.4526, 0.846, 0.36], ["O", 0.854, 0.0226, 0.9367], ["O", 0.3923, 0.2206, 0.8278], ["Si", 0.4433, 0.8901, 0.4928], ["O", 0.9901, 0.2437, 0.8291], ["O", 0.8398, 0.1835, 0.6759], ["Si", 0.9826, 0.0261, 0.9297], ["O", 0.8058, 0.0443, 0.2621], ["O", 0.3228, 0.8841, 0.536], ["O", 0.5239, 0.229, 0.4082], ["O", 0.0511, 0.3576, 0.0194], ["O", 0.6344, 0.0417, 0.3738], ["O", 0.4764, 0.4137, 0.2737]]}, "run_times": ["r²SCAN and HSE06 on the channel's crystal in our DFT code (4 atoms): 11 s on 16 vCPUs (Intel Xeon).", "melt, quench and vibrations of the glass with PET-MAD, 6 runs (115 atoms): 2,272 to 2,447 s each on 4 vCPUs (AMD EPYC).", "r²SCAN relaxation of the glass in our DFT code, 6 runs (115 atoms): 280 to 426 s each on 16 vCPUs (AMD EPYC, Intel Xeon).", "levels of the glass in our DFT code, once with HSE06 and twice with dielectric-dependent PBE0, 6 runs (115 atoms): 407 to 612 s each on 16 vCPUs (AMD EPYC, Intel Xeon).", "melt and quench of the insulator on the channel with PET-MAD, 10 runs (295 atoms): 1,513 to 5,399 s each on 16 vCPUs (AMD EPYC).", "r²SCAN relaxation of the stack in our DFT code, 10 runs (385 atoms): 357 to 681 s each on 16 vCPUs (AMD EPYC, Intel Xeon)."]}